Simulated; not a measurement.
{"formula": "MgGa2Se4", "space_group": "I-42m", "property": "band gap", "method": {"name": "HSE06, without phonons or spin–orbit coupling, but for the values that name the coupling", "program": "dft", "known_error": "In our tests on 150 semiconductors to which it gave 1 to 4 eV, HSE06 missed the measured gap by 0.3 eV on average, and was up to about 1 eV too narrow in ionic ones."}, "notes": ["The change that spin–orbit coupling makes to the gap is from HSE06 made self-consistent with it.", "In our tests on 16 gaps under 4 eV, HSE06 with the coupling was 0.2 eV narrower than measured on average, and it can be 1 eV narrower in an ionic crystal.", "Coordinates of k are in the reciprocal axes of the conventional cell."], "caution": "The crystal's structure or ground state is in some doubt; see the notes after the results.", "values": {"band_gap_eV": 2.21, "gap_type": "direct", "valence_top_at": "Γ", "conduction_bottom_at": "Γ", "least_direct_gap_eV": 2.21, "band_gap_with_spin_orbit_eV": 2.08, "least_direct_gap_with_spin_orbit_eV": 2.08}, "measured": ["Measured on MgGa2Se4 (defect chalcopyrite-like, tetragonal, I-4): band gap 2.96 eV (powder, 300 K, UV-Vis-NIR diffuse reflectance)."], "structure": {"cell": {"a": 5.457, "c": 11.683}, "sites": [["Mg", "2a", 0, 0, 0], ["Ga", "4d", 0, 0.5, 0.25], ["Se", "8i", 0.2281, 0.2281, 0.375]], "relaxed_in": "r²SCAN+rVV10", "starting_structure": "a calculated one from the Alexandria database"}, "ground_state": {"method": "r²SCAN+rVV10", "program": "dft", "energy_above_hull_meV_per_atom": 17, "band_gap_eV": 1.69, "magnetic_order": "none"}, "notes_on_the_results": {"notes": ["The valence bands are as high at a point near k = (0.17, 0.17, 0), to within 0.01 eV.", "The remaining notes are on the crystal's structure and ground state.", "The crystal lies 17 meV per atom above another structure of this formula, one built by analogy with a form of ZnGa₂Se₄, in space group I-4."]}, "run_times": {"this_property": ["HSE06 single point with band energies (7 atoms, 75 k-points, bands at 5 k-points): 22 s on 16 vCPUs (AMD EPYC).", "r²SCAN+SOC single point with band energies (7 atoms, 32 k-points, with a search for the band edges over many further k-points): 11 s on 16 vCPUs (AMD EPYC).", "HSE06+SOC single point with band energies (7 atoms, 75 k-points, bands at 1 k-point): 1.8 min on 16 vCPUs (AMD EPYC).", "r²SCAN single point, 2 runs (7 atoms): 5 s (75 k-points) and 11 s (245 k-points) on 4 vCPUs (AMD EPYC).", "r²SCAN single point with band energies, 2 runs (7 atoms, 75 k-points): 8 s (bands at 10 k-points) and 11 s (bands at 39 k-points) on 4 vCPUs (AMD EPYC).", "Together these used 40 vCPU-minutes."]}}